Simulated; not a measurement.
{"film": "amorphous InGaZnO₄ of low density (4.75 g/cm³)", "defect": "one H in an oxygen vacancy", "method": "Plane-wave PAW DFT in VASP 6.6.1, with the potentials In_d, Ga_d_GW, Zn, O and H, at 450 eV, in a periodic amorphous cell of about 72 metal atoms, made self-consistent at the one k-point (¼, ¼, ¼). Each run begins with a rough one in PBEsol, which in a charged cell gives a BRMIX warning, as it starts from neutral atoms. Every run is a single point at a structure that r²SCAN relaxed in our DFT code, in a cell that a learned potential had quenched. A defect's structure is a minimum from a search about one site. It needn't be the lowest there, nor its charge the stable one. The cell has one defect for about 100 O, and a uniform background cancels any charge. Its O are matched to the perfect film's by the least movement, which also names any vacant site, and a distance from the defect is from the nearest of that site and its H. r²SCAN and LAK are meta-GGAs, and HSE06 is a screened hybrid. A shift is a core electron's binding energy, as XPS sees it, less its element's mean in the perfect cell. An initial-state shift has no hole, and is that of the depth of r²SCAN's 1s level, for the metals too. A shift with the hole comes from the cost in total energy of taking an electron from one atom's O 1s, In 3d, Ga 2p or Zn 2p shell and out of the cell, while the valence electrons relax, without spin, and the atoms and the other core electrons are held. That cost less the 1s level's depth is set against its mean over eight O, or two atoms of that metal, drawn at random from the perfect cell, and the difference is added to the initial-state shift. A defect's cell is aligned with the perfect one on the levels of the half of the atoms that lie furthest from the defect. The atoms described are any hydroxyl's O, the nearest metal to any H on metal and, where electrons are trapped, the nearby metal or pair of metals whose spheres gain most s electrons in r²SCAN. Beside an H, those must also match the metals that hold the electrons in our DFT code. If that leaves no O or no metal, the most changed one is added, which is that within 4 Å whose 1s level the defect moves most, up or down. In, Ga and Zn count as bonded to O within 2.65, 2.35 and 2.5 Å, and to H within 2.45, 2.2 and 2.25, and H to O within 1.3.", "film's_making": "The film is modelled by 8 cubic, periodic and stoichiometric cells of 168 atoms, with no surface and no hydrogen of their own. A learned potential cooled each from a melt, at 10 K/ps from 1,900 to 700 K, in a swollen box that it then released, which left it less dense, with wider voids. r²SCAN relaxed the cells to zero pressure, though a cube keeps a shear stress of about 1 GPa, and aged them: it put a vacancy (neutral, and +2) or a proton at each O, or a hydride beside each metal atom, relaxed, undid that and relaxed again, and kept any form that was over 0.04 eV lower with no O–O or metal–metal bond. A wider search can still find lower ones. A sputtered or ALD film isn't made so, and its structure may differ.", "known_errors": "An initial-state shift can have the wrong sign beside a defect: in our first 450 or so defects, r²SCAN's hole added 0.4 to 1.0 eV at a hydroxyl, and took 0.3 to 1.0 eV from a metal with trapped electrons, 0.2 ± 0.1 from a hydride's metal and 0.1 ± 0.2 from an O beside a vacancy. Beside a charged defect that was alone, with no free carriers, the shifts would be roughly 0.2 eV higher for each positive charge and lower for each negative one, which can be 100% of them, and that isn't added. The few drawn atoms leave the zero of the shifts with a hole unsure by about 0.04 eV, or 8% of a shift of 0.5 eV. In five defects' cells, a cutoff of 600 eV or four k-points moved r²SCAN's shifts by at most 0.01 eV, or 2% of their mean size. Between gases, such shifts were within about 5% of those of PySCF with all electrons, though each metal had only two or three gases. No larger cell was tried, and no second code has repeated a film.", "lab_check": "Against hydroxyls' measured O 1s shifts in eight crystalline hydroxides and oxyhydroxides, r²SCAN's were 14% (0.16 eV) off on average, mostly too small, which passes our bar of 25%. LAK's and HSE06's were 12% off. In amorphous InGaZnO₄, ZnGa₂O₄ and ZnAl₂O₄, seven separations of O 1s from a metal's line, less the same in that metal's own oxide, were 92% (0.23 eV) off in r²SCAN, which misses that bar, though the sources themselves scatter by 0.1 to 0.3 eV. The shifts of metal–metal bonds in GaSe and InSe had the right sign and were 33% too small, but are too few for a test. No shift at a vacancy or a hydride was checked.", "series": "XPS shifts: single H atoms in oxygen vacancies in amorphous InGaZnO₄ of low density (4.75 g/cm³)", "cell": {"name": "cell 2, site 135", "atoms_with_no_defect": "In24 Ga24 Zn24 O96", "side_Å": 13.91, "film's_density_g/cm³": 4.75}, "charge": "+1", "hydrogen_is": "H on metal", "metals_about_the_vacant_site_in_the_perfect_film": "GaZn2", "atoms_within_4_Å_of_the_defect_or_described_below,_by_their_numbers_in_this_cell,_xyz_in_Å": "the vacant site: 0.37 0.14 0.14; H 167: 0.00 0.00 0.00; Ga 38: 0.01 0.43 -1.57; Zn 59: -1.37 0.12 1.37; O 75: -1.52 -0.47 -2.24; Zn 55: 2.74 1.52 0.82; O 79: 1.47 2.75 0.06; O 120: -2.63 -1.09 0.61; O 99: 1.60 0.76 -2.46; O 80: -0.45 2.20 -1.95; O 138: -1.57 2.02 1.57; In 9: -0.62 3.07 -0.02; Ga 47: -2.54 -1.64 -1.22; O 88: 2.97 0.25 2.33; O 147: 3.78 0.48 -0.45; O 90: -1.32 -0.18 3.24; O 130: -1.86 -3.24 -0.74; Ga 37: 3.44 0.79 -2.23; Ga 25: 1.20 2.64 -2.82; O 162: -0.52 -2.98 2.61", "atoms": [{"line": "O 1s of atom 138", "is": "the most changed O within 4 Å", "neighbours_(and_how_many_O_each_metal_has)": "Zn at 1.92 Å (3 O), Zn at 2.02 Å (4 O), Zn at 2.11 Å (4 O), In at 2.12 Å (5 O)", "from_the_defect_Å": 3.0, "in_the_perfect_film": "Zn at 1.97 Å (4 O), Zn at 2.02 Å (4 O), Zn at 2.05 Å (4 O), In at 2.12 Å (5 O)", "moved_from_there_Å": 0.06, "initial-state_shift_in_r²SCAN_eV": 0.48, "of_which_the_change_from_the_perfect_film_eV": 0.45, "shift_with_the_hole_eV": {"r²SCAN": 0.29, "LAK": 0.25, "HSE06": 0.28}}, {"line": "Ga 2p of atom 38", "is": "the nearest metal to an H on metal", "neighbours": "O at 1.85, 1.87 and 1.89 Å; H at 1.63 Å; nearest metal Ga at 2.81 Å", "from_the_defect_Å": 1.63, "in_the_perfect_film": "O at 1.80, 1.86, 1.89 and 1.90 Å; nearest metal Ga at 2.79 Å", "moved_from_there_Å": 0.06, "initial-state_shift_in_r²SCAN_eV": 1.1, "of_which_the_change_from_the_perfect_film_eV": 0.71, "shift_with_the_hole_eV": {"r²SCAN": 0.93, "LAK": 0.94, "HSE06": 1.01}}], "other_atoms_within_4_Å": {"columns": "the atom (and its neighbours), its distance from the defect in Å, its initial-state shift in r²SCAN, and the change in that from the perfect film, in eV", "rows": ["Zn 59 (3 O and 1 H, was 4 O) 1.94 0.85 1.01", "O 75 (Ga2Zn) 2.74 1.33 0.09", "Zn 55 (4 O) 2.82 -0.01 0.45", "O 79 (InZn2) 2.84 -0.15 0.39", "O 120 (InGaZn2) 2.91 1.02 0.27", "O 99 (Ga3) 2.94 0.54 0.21", "O 80 (InGa2) 2.98 0.39 0.25", "In 9 (5 O) 3.10 0.30 0.22", "Ga 47 (4 O) 3.26 0.78 0.12", "O 88 (InGaZn2) 3.40 0.28 0.07", "O 147 (InGaZn) 3.48 -0.33 0.16", "O 90 (GaZn2) 3.51 -0.18 0.23", "O 130 (In2Ga) 3.81 0.34 0.08", "Ga 37 (4 O) 3.94 -0.41 0.13", "Ga 25 (4 O) 3.97 0.38 0.17", "O 162 (In2Ga) 3.99 -0.03 0.05"]}, "initial-state_shifts_in_r²SCAN_of_the_cell's_95_O": {"mean_change_from_the_perfect_film_of_the_11_within_4_Å_eV": 0.21, "greatest_eV": {"here": 1.45, "at_the_same_sites_in_the_perfect_film": 1.26}, "number_over_+0.8_eV": {"here": 4, "at_the_same_sites_in_the_perfect_film": 3}}, "rough_addition_to_the_shifts_beside_the_defect_if_it_were_alone,_with_no_background_or_free_carriers,_as_a_point_charge_in_the_film's_calculated_static_permittivity_eV": 0.3, "mean_seconds_for_one_hole_on_16_vCPUs,_with_the_last_two_starting_from_r²SCAN's_orbitals": {"the start in PBEsol": 230, "r²SCAN": 364, "LAK": 436, "HSE06": 2328}, "run_times": ["r²SCAN ground state, with core levels and field gradients, in VASP, 2 runs (168 atoms): 542 to 738 s each on 16 vCPUs (AMD EPYC, Intel Xeon).", "single points with a core hole in r²SCAN, then LAK, then HSE06, in VASP, 2 runs (168 atoms): 3,195 to 3,524 s each on 16 vCPUs (Intel Xeon).", "LAK ground state, with core levels and field gradients, in VASP (168 atoms): 672 s on 16 vCPUs (AMD EPYC).", "HSE06 ground state, with core levels and field gradients, in VASP (168 atoms): 3,642 s on 16 vCPUs (Intel Xeon)."]}